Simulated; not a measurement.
{"film": "amorphous InGaZnO₄", "defect": "one N in place of an O", "method": "Plane-wave PAW DFT in our DFT code, at the one k-point (¼, ¼, ¼) and at the film's own fixed lattice. r²SCAN found the structures, with the middle of a smooth cutoff at 330 eV in the searches and then at 540 eV. HSE06, DD-PBE0 and HISS are single points at those structures, at 510 eV. DD-PBE0 has 1/ε∞ = 0.276 of exact exchange, by the film's calculated ε∞, and HISS is a double range-separated hybrid. An even number of electrons was relaxed without spin, and then tested for a lower magnetic state in r²SCAN, but not in the hybrids. \"HSE06, relaxed\" is no single point, but has each structure converged again in HSE06. At each charge DFT relaxed starting structures about the site. Where a first round of those gave a form of the wanted sort, with an even number of electrons, a learned potential proposed more. The lowest form of that sort was taken, which needn't be the lowest in the cell. Where hops were searched, it then settled, step by step, into any lower minimum that it reaches with its charge kept, either over less than 0.2 eV or, if that minimum is no hop away, by a way no higher than its lowest hop. The film wasn't annealed about it. At −1 it's the ion N³⁻ at the chosen O's site, or within 2.5 Å of it. At 0 that N has one hole, and at +1 it's bonded to a neighbouring O, wherever the two then lie. A lone N with two holes, or one that is bonded to several O, wasn't searched. A single hole counts as trapped if two atoms have at least 0.45 of its spin in r²SCAN, by Hirshfeld's moments. r²SCAN tends to spread a hole, and to distort the film too little about it. It may find none where a hybrid would, and the hybrids' single points may bind one too weakly. That, or a missed form, would make the correlation energy U too low. A formation energy has the Fermi level at the same method's conduction edge, counts N from ½N₂ and O from ½O₂ at rest, and has Kumagai and Oba's correction for a charge's images. A level (q/q′) is the Fermi level at which those charges' lowest forms tie. Unless they say otherwise, levels are counted from the same method's conduction edge in the perfect cell, with its atoms at rest, so a positive one is in the band. The valence edge is that cell's highest filled level, and a level under it means that the holes would rather be in the band. Two charges' forms may lie at different places, and what is calculated from both then includes the energy of that move. A site that has no such form, as one that traps nothing, has no value. Two sites that lead to one form count once. Each quantity is over the sites that have it in all the methods shown, if there are at least four, and a method that lacks over a fifth of its sites isn't shown. Any groups are by the metals about the defect's anion, or for a level or a filling about the O that was taken out.", "film's_making": "The film is modelled by 8 cubic, periodic and stoichiometric cells of 168 atoms, with no surface and no hydrogen of their own. A learned potential cooled each from a melt, at 10 K/ps from 1,900 to 700 K, at no pressure. r²SCAN relaxed the cells to zero pressure, though a cube keeps a shear stress of about 1 GPa, and aged them: it put a vacancy (neutral, and +2) or a proton at each O, or a hydride beside each metal atom, relaxed, undid that and relaxed again, and kept any form that was over 0.04 eV lower with no O–O or metal–metal bond. A wider search can still find lower ones. A sputtered or ALD film isn't made so, and its structure may differ.", "known_errors": {"levels": "At 30 sites of ten such defects in three compositions, r²SCAN's search was repeated with up to twice the starts and other random shakes. Of their 55 forms, 51 kept their energy within 0.05 eV. The other four differed by 0.3 to 0.5 eV (20 to 35% of r²SCAN's mean gap), two each way, so a search can miss a lower form. In cells four times as large, relaxed again in r²SCAN at the lower cutoff and with no new search, 55 formation energies moved by 0.13 eV, and 39 levels by 0.12 (root mean squares; both about 9% of that gap). Those of charged added O, of two holes and of two trapped electrons moved by up to 0.5. At the same structures, 16 r²SCAN levels differed in VASP by 0.04 eV, and 47 formation energies by 0.08 (root mean squares; 3 and 6% of that gap). From each method's conduction edge, 27 two-electron levels of added O, and of N, F or Cl in an O's place, lay on average 0.60 eV higher in r²SCAN than in the RPA with G₀W₀'s edge, and 0.42 higher in HSE06 (20 and 14% of G₀W₀'s gap). DD-PBE0's and HISS's differed from the RPA's by 2 and 4% of it (root mean squares)."}, "lab_check": {"levels": "No energy or level of this defect in an amorphous film was compared with a measurement, so those and their trends with composition are unchecked. In crystals, the enthalpies of making Zn₃N₂, GaN and InN from their metals' oxides and N₂, with O₂ given off, were compared with measured ones, at 298 K and with r²SCAN's harmonic modes. HSE06's were 8% too low (0.39 eV for each N; a root mean square), which misses our bar of 0.2 eV, DD-PBE0's 8%, r²SCAN's 6% and HISS's 3%. HSE06's changes between metals were off by 22% of the measured changes, within our bar of 50%. In crystalline ZnO, the (0/−1) level's depth under the conduction edge was compared with a measured optical threshold. HSE06's was 45% too shallow (0.95 eV), which misses our bar of 0.3 eV, r²SCAN's 72%, DD-PBE0's 30% and HISS's 27%, though a threshold can overstate a level's depth. There HSE06 puts most of the neutral form's hole on N, as is observed. The level's change between oxides is unchecked. HSE06's gap of amorphous InGaZnO₄ is 21% under measured ones, and DD-PBE0's and HISS's are 8 to 9% over."}, "density_g/cm³": 5.84, "sites": "32 in 8 cells, each an O that was chosen at random, apart from its cell's others", "of_which_are_in_a_lower_form_of_their_cell,_to_which_the_defect_led,_and_needn't_be_typical": 2, "mean_gap_eV": {"r²SCAN": 1.38, "HSE06": 2.49, "DD-PBE0": 3.44, "HISS": 3.4, "HSE06, relaxed": 2.54}, "sites_with_a_form_from_r²SCAN's_search,_by_charge": {"+1": 32, "0": 32, "−1": 32}, "sites_with_both_even_charges,_by_the_stablest_at_the_conduction_edge": {"r²SCAN": {"−1": 29, "0": 3}, "HSE06": {"−1": 32}, "DD-PBE0": {"−1": 32}, "HISS": {"−1": 32}, "HSE06, relaxed": {"−1": 31}}, "the level (+1/−1) from the conduction edge, in eV": {"sites": 31, "mean": {"r²SCAN": -0.74, "HSE06": -0.93, "DD-PBE0": -1.34, "HISS": -1.34, "HSE06, relaxed": -0.96}, "standard_deviation": {"r²SCAN": 0.22, "HSE06": 0.23, "DD-PBE0": 0.23, "HISS": 0.25, "HSE06, relaxed": 0.23}, "least": {"r²SCAN": -1.28, "HSE06": -1.49, "DD-PBE0": -1.91, "HISS": -1.95, "HSE06, relaxed": -1.51}, "most": {"r²SCAN": -0.34, "HSE06": -0.54, "DD-PBE0": -0.95, "HISS": -0.93, "HSE06, relaxed": -0.58}, "HSE06's_mean_by_the_metals": {"Ga2Zn": "-0.86 at 3 sites", "In2GaZn": "-0.89 at 3 sites", "In3Ga": "-1.01 at 3 sites", "In3Zn": "-1.35 at 4 sites", "InGa2Zn": "-0.90 at 3 sites", "InGaZn": "-0.87 at 6 sites"}}, "the level (+1/0) from the conduction edge, in eV": {"sites": 31, "mean": {"r²SCAN": -0.95, "HSE06": -1.0, "DD-PBE0": -1.43, "HISS": -1.54, "HSE06, relaxed": -1.03}, "standard_deviation": {"r²SCAN": 0.38, "HSE06": 0.39, "DD-PBE0": 0.4, "HISS": 0.43, "HSE06, relaxed": 0.39}, "least": {"r²SCAN": -1.71, "HSE06": -1.76, "DD-PBE0": -2.19, "HISS": -2.35, "HSE06, relaxed": -1.78}, "most": {"r²SCAN": -0.24, "HSE06": -0.29, "DD-PBE0": -0.71, "HISS": -0.81, "HSE06, relaxed": -0.33}, "HSE06's_mean_by_the_metals": {"Ga2Zn": "-0.95 at 3 sites", "In2GaZn": "-0.92 at 3 sites", "In3Ga": "-0.91 at 3 sites", "In3Zn": "-1.59 at 4 sites", "InGa2Zn": "-0.65 at 3 sites", "InGaZn": "-0.88 at 6 sites"}}, "the level (0/−1) from the conduction edge, in eV": {"sites": 32, "mean": {"r²SCAN": -0.51, "HSE06": -0.84, "DD-PBE0": -1.23, "HISS": -1.12, "HSE06, relaxed": -0.87}, "standard_deviation": {"r²SCAN": 0.29, "HSE06": 0.32, "DD-PBE0": 0.33, "HISS": 0.36, "HSE06, relaxed": 0.32}, "least": {"r²SCAN": -0.94, "HSE06": -1.38, "DD-PBE0": -1.81, "HISS": -1.84, "HSE06, relaxed": -1.38}, "most": {"r²SCAN": 0.18, "HSE06": -0.15, "DD-PBE0": -0.53, "HISS": -0.4, "HSE06, relaxed": -0.17}, "HSE06's_mean_by_the_metals": {"Ga2Zn": "-0.66 at 4 sites", "In2GaZn": "-0.85 at 3 sites", "In3Ga": "-1.10 at 3 sites", "In3Zn": "-1.11 at 4 sites", "InGa2Zn": "-1.14 at 3 sites", "InGaZn": "-0.87 at 6 sites"}}, "the level (+1/−1) over the valence edge, in eV": {"sites": 31, "mean": {"r²SCAN": 0.63, "HSE06": 1.56, "DD-PBE0": 2.09, "HISS": 2.05, "HSE06, relaxed": 1.58}, "standard_deviation": {"r²SCAN": 0.23, "HSE06": 0.24, "DD-PBE0": 0.24, "HISS": 0.26, "HSE06, relaxed": 0.24}, "least": {"r²SCAN": 0.08, "HSE06": 0.96, "DD-PBE0": 1.49, "HISS": 1.38, "HSE06, relaxed": 0.95}, "most": {"r²SCAN": 1.09, "HSE06": 2.04, "DD-PBE0": 2.58, "HISS": 2.57, "HSE06, relaxed": 2.06}, "HSE06's_mean_by_the_metals": {"Ga2Zn": "1.64 at 3 sites", "In2GaZn": "1.59 at 3 sites", "In3Ga": "1.53 at 3 sites", "In3Zn": "1.17 at 4 sites", "InGa2Zn": "1.58 at 3 sites", "InGaZn": "1.60 at 6 sites"}}, "the level (+1/0) over the valence edge, in eV": {"sites": 31, "mean": {"r²SCAN": 0.42, "HSE06": 1.49, "DD-PBE0": 2.0, "HISS": 1.85, "HSE06, relaxed": 1.51}, "standard_deviation": {"r²SCAN": 0.4, "HSE06": 0.41, "DD-PBE0": 0.42, "HISS": 0.45, "HSE06, relaxed": 0.41}, "least": {"r²SCAN": -0.35, "HSE06": 0.68, "DD-PBE0": 1.19, "HISS": 0.96, "HSE06, relaxed": 0.68}, "most": {"r²SCAN": 1.25, "HSE06": 2.35, "DD-PBE0": 2.88, "HISS": 2.75, "HSE06, relaxed": 2.35}, "HSE06's_mean_by_the_metals": {"Ga2Zn": "1.55 at 3 sites", "In2GaZn": "1.56 at 3 sites", "In3Ga": "1.63 at 3 sites", "In3Zn": "0.92 at 4 sites", "InGa2Zn": "1.82 at 3 sites", "InGaZn": "1.59 at 6 sites"}}, "the level (0/−1) over the valence edge, in eV": {"sites": 32, "mean": {"r²SCAN": 0.86, "HSE06": 1.65, "DD-PBE0": 2.21, "HISS": 2.28, "HSE06, relaxed": 1.67}, "standard_deviation": {"r²SCAN": 0.3, "HSE06": 0.33, "DD-PBE0": 0.34, "HISS": 0.37, "HSE06, relaxed": 0.33}, "least": {"r²SCAN": 0.31, "HSE06": 1.09, "DD-PBE0": 1.62, "HISS": 1.47, "HSE06, relaxed": 1.13}, "most": {"r²SCAN": 1.55, "HSE06": 2.33, "DD-PBE0": 2.9, "HISS": 2.97, "HSE06, relaxed": 2.38}, "HSE06's_mean_by_the_metals": {"Ga2Zn": "1.88 at 4 sites", "In2GaZn": "1.63 at 3 sites", "In3Ga": "1.43 at 3 sites", "In3Zn": "1.41 at 4 sites", "InGa2Zn": "1.33 at 3 sites", "InGaZn": "1.61 at 6 sites"}}, "the correlation energy U, which is the second electron's level less the first's, in eV": {"sites": 31, "mean": {"r²SCAN": 0.42, "HSE06": 0.14, "DD-PBE0": 0.19, "HISS": 0.41, "HSE06, relaxed": 0.14}, "standard_deviation": {"r²SCAN": 0.5, "HSE06": 0.54, "DD-PBE0": 0.56, "HISS": 0.62, "HSE06, relaxed": 0.54}, "least": {"r²SCAN": -0.47, "HSE06": -0.83, "DD-PBE0": -0.82, "HISS": -0.86, "HSE06, relaxed": -0.8}, "most": {"r²SCAN": 1.43, "HSE06": 1.28, "DD-PBE0": 1.36, "HISS": 1.66, "HSE06, relaxed": 1.25}, "HSE06's_mean_by_the_metals": {"Ga2Zn": "0.18 at 3 sites", "In2GaZn": "0.07 at 3 sites", "In3Ga": "-0.19 at 3 sites", "In3Zn": "0.49 at 4 sites", "InGa2Zn": "-0.50 at 3 sites", "InGaZn": "0.01 at 6 sites"}}, "the formation energy at charge +1, in eV": {"sites": 31, "mean": {"r²SCAN": 5.58, "HSE06": 5.72, "DD-PBE0": 6.16, "HISS": 6.35, "HSE06, relaxed": 5.74}, "standard_deviation": {"r²SCAN": 0.43, "HSE06": 0.42, "DD-PBE0": 0.43, "HISS": 0.46, "HSE06, relaxed": 0.42}, "least": {"r²SCAN": 4.7, "HSE06": 4.85, "DD-PBE0": 5.29, "HISS": 5.42, "HSE06, relaxed": 4.89}, "most": {"r²SCAN": 6.48, "HSE06": 6.62, "DD-PBE0": 7.07, "HISS": 7.35, "HSE06, relaxed": 6.64}}, "the formation energy at charge 0, in eV": {"sites": 32, "mean": {"r²SCAN": 4.62, "HSE06": 4.71, "DD-PBE0": 4.72, "HISS": 4.79, "HSE06, relaxed": 4.71}, "standard_deviation": {"r²SCAN": 0.21, "HSE06": 0.21, "DD-PBE0": 0.22, "HISS": 0.24, "HSE06, relaxed": 0.21}, "least": {"r²SCAN": 4.21, "HSE06": 4.35, "DD-PBE0": 4.36, "HISS": 4.42, "HSE06, relaxed": 4.34}, "most": {"r²SCAN": 5.04, "HSE06": 5.12, "DD-PBE0": 5.14, "HISS": 5.25, "HSE06, relaxed": 5.11}, "HSE06's_mean_by_the_metals": {"Ga2Zn": "4.58 at 4 sites", "In3Ga": "5.05 at 3 sites", "In3Zn": "4.86 at 3 sites", "InGaZn": "4.67 at 11 sites"}}, "the formation energy at charge −1, in eV": {"sites": 32, "mean": {"r²SCAN": 4.11, "HSE06": 3.87, "DD-PBE0": 3.49, "HISS": 3.67, "HSE06, relaxed": 3.83}, "standard_deviation": {"r²SCAN": 0.21, "HSE06": 0.21, "DD-PBE0": 0.22, "HISS": 0.24, "HSE06, relaxed": 0.21}, "least": {"r²SCAN": 3.64, "HSE06": 3.43, "DD-PBE0": 3.05, "HISS": 3.1, "HSE06, relaxed": 3.4}, "most": {"r²SCAN": 4.62, "HSE06": 4.33, "DD-PBE0": 3.94, "HISS": 4.04, "HSE06, relaxed": 4.3}, "HSE06's_mean_by_the_metals": {"In2GaZn": "3.88 at 4 sites", "In3Ga": "3.95 at 3 sites", "In3Zn": "3.77 at 4 sites", "InGa2Zn": "3.71 at 6 sites", "InGaZn2": "3.87 at 5 sites"}}, "the energy of filling the same site's vacancy from ½N₂, from charge 0 to −1, with electrons at the conduction edge, in eV": {"sites": 30, "mean": {"r²SCAN": 0.33, "HSE06": 0.27, "DD-PBE0": -0.17, "HISS": -0.36, "HSE06, relaxed": 0.24}, "standard_deviation": {"r²SCAN": 0.42, "HSE06": 0.43, "DD-PBE0": 0.45, "HISS": 0.49, "HSE06, relaxed": 0.43}, "least": {"r²SCAN": -0.49, "HSE06": -0.62, "DD-PBE0": -1.12, "HISS": -1.57, "HSE06, relaxed": -0.63}, "most": {"r²SCAN": 1.21, "HSE06": 1.21, "DD-PBE0": 0.79, "HISS": 0.68, "HSE06, relaxed": 1.2}, "HSE06's_mean_by_the_metals": {"Ga2Zn": "0.34 at 4 sites", "In2GaZn": "0.25 at 3 sites", "In3Ga": "0.10 at 3 sites", "In3Zn": "0.45 at 4 sites", "InGaZn": "0.02 at 6 sites"}}, "the energy of filling the same site's vacancy from ½N₂, from charge +2 to −1, with electrons at the conduction edge, in eV": {"sites": 29, "mean": {"r²SCAN": 0.64, "HSE06": 0.17, "DD-PBE0": -1.06, "HISS": -1.1, "HSE06, relaxed": 0.07}, "standard_deviation": {"r²SCAN": 0.65, "HSE06": 0.66, "DD-PBE0": 0.66, "HISS": 0.73, "HSE06, relaxed": 0.65}, "least": {"r²SCAN": -0.6, "HSE06": -1.13, "DD-PBE0": -2.37, "HISS": -2.47, "HSE06, relaxed": -1.2}, "most": {"r²SCAN": 2.22, "HSE06": 1.82, "DD-PBE0": 0.63, "HISS": 0.8, "HSE06, relaxed": 1.73}, "HSE06's_mean_by_the_metals": {"Ga2Zn": "0.54 at 4 sites", "In2GaZn": "0.07 at 3 sites", "In3Ga": "0.18 at 3 sites", "In3Zn": "-0.50 at 4 sites", "InGaZn": "0.04 at 6 sites"}}}